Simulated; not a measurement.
{"material": "amorphous Si₈₀Mg₂₀ oxynitride with 80% N", "nominal_atomic_percent": {"Mg": 8.75, "N": 45.0, "O": 11.25, "Si": 35.0}, "how_its_cells_were_made": "The learned potential PET-MAD-S 1.6 cooled 6 melts of about 100 atoms (starting temperature 3600 to 4200 K) at 79 to 91 K/ps, with its pressure corrected to DFT's, to 45% of their starting temperature, and then to 300 K in a few ps. VASP, in r²SCAN+rVV10 without spin, then relaxed each glass's atoms and volume at 0 K. Springs kept the hot anions from pairing. So fast a quench leaves more disorder than a real glass has, and the composition may really crystallise or unmix.", "cell": "Number 2 of 6. One cell's values scatter about the glass's.", "atoms_in_the_cell": {"Mg": 9, "N": 46, "O": 12, "Si": 36}, "structure": {"method": "A learned potential's quench, last relaxed in r²SCAN+rVV10 by our DFT code.", "cubic_cell_side_angstrom": 10.458, "positions_angstrom": {"Mg": [[6.36, 0.31, 1.04], [1.58, 3.01, 10.02], [0.12, 4.49, 8.17], [6.89, 9.62, 7.99], [0.71, 3.35, 2.42], [0.86, 1.86, 6.96], [8.62, 0.07, 5.88], [9.16, 5.89, 3.58], [2.05, 4.84, 5.09]], "N": [[7.34, 2.72, 9.2], [9.51, 3.04, 7.03], [4.42, 1.41, 5.39], [0.19, 5.48, 5.69], [7.35, 5.44, 2.53], [1.83, 8.04, 8.74], [7.59, 4.91, 7.6], [1.88, 1.38, 0.68], [2.48, 9.85, 6.47], [3.15, 6.56, 5.1], [8.29, 10.0, 2.04], [0.41, 9.33, 1.45], [5.58, 0.3, 2.99], [9.75, 7.98, 3.67], [8.23, 4.32, 4.93], [4.62, 5.03, 2.2], [5.94, 6.86, 0.6], [4.52, 9.04, 4.94], [6.88, 8.29, 3.73], [9.63, 0.8, 10.35], [0.49, 3.11, 4.58], [0.5, 6.13, 10.34], [8.52, 7.65, 1.4], [4.54, 8.42, 9.28], [10.28, 1.43, 2.49], [6.01, 3.07, 3.75], [9.9, 3.51, 10.1], [4.32, 7.91, 2.72], [7.06, 7.48, 8.5], [2.11, 4.3, 1.28], [7.69, 2.13, 1.34], [6.75, 2.61, 6.35], [9.68, 8.76, 9.57], [5.94, 6.37, 5.72], [3.98, 4.18, 6.03], [0.18, 0.38, 5.33], [8.35, 6.89, 5.7], [9.78, 6.51, 8.06], [3.24, 6.59, 0.3], [1.87, 8.86, 3.96], [4.41, 2.75, 0.29], [3.61, 2.25, 2.61], [3.75, 5.92, 7.93], [4.71, 3.01, 8.07], [1.88, 3.52, 8.05], [8.44, 1.56, 4.21]], "O": [[8.53, 0.23, 7.85], [5.65, 0.85, 9.42], [0.28, 8.33, 6.29], [0.62, 0.13, 8.12], [1.45, 6.84, 2.34], [9.91, 4.85, 2.02], [2.94, 0.16, 8.94], [4.96, 10.18, 7.48], [4.25, 10.43, 0.62], [6.82, 9.36, 10.2], [7.17, 9.26, 6.11], [8.26, 5.63, 10.27]], "Si": [[9.84, 3.98, 5.59], [1.16, 9.45, 5.4], [4.84, 1.66, 3.67], [8.6, 2.34, 10.38], [7.39, 2.82, 4.76], [7.44, 6.41, 1.18], [3.36, 7.18, 9.12], [5.39, 9.15, 3.45], [6.08, 4.48, 2.83], [3.5, 1.34, 1.06], [0.27, 7.43, 9.21], [6.12, 7.96, 9.78], [0.73, 8.28, 2.81], [8.5, 1.19, 2.47], [3.35, 7.95, 4.2], [7.85, 3.2, 7.62], [5.0, 2.74, 6.39], [9.77, 4.98, 0.43], [4.3, 5.94, 6.16], [7.41, 5.5, 6.01], [3.42, 4.17, 7.77], [4.5, 6.7, 1.5], [0.52, 0.56, 1.13], [3.7, 3.72, 1.59], [4.44, 10.15, 9.3], [9.67, 10.33, 8.92], [5.56, 2.48, 9.43], [6.93, 7.85, 5.39], [1.99, 9.65, 8.09], [9.22, 9.09, 0.76], [4.14, 10.25, 6.07], [10.28, 1.57, 4.22], [1.82, 5.97, 1.0], [8.34, 8.52, 2.92], [9.95, 6.9, 6.32], [8.09, 6.23, 8.57]]}}, "density": {"method": "The volume that VASP's r²SCAN+rVV10 gave after the learned potential's quench.", "known_error": "It was 4% from the measured density (root mean square) in 45 oxide glasses and dense films.", "g_per_cm3": 3.0}, "thermal_conductivity": {"method": "Calculated by the harmonic theory of Allen and Feldman, in r²SCAN+rVV10 without spin, by our plane-wave PAW DFT code. That relaxed the cell's atoms again at its volume, to 0.003 eV/Å, and found its force constants by perturbation theory, at 500 eV and Γ. They were interpolated to 4×4×4 wavevectors, with the long-ranged forces of the Born charges. A mode's diffusivity sums its couplings to the others by the heat flux, and we gave that sum's delta function a Gaussian's standard deviation of 1.6 meV, which is four spacings of the lower half of the modes. The modes have Bose–Einstein statistics, and the structure is frozen at every temperature. Anharmonicity, the long free paths of sound waves, any electrons' heat and a film's interfaces are left out.", "known_error": "It usually reads low, and it failed its check on films. For about 55 bulk oxide glasses at room temperature, it gave a median 0.8 of the measured value, and 0.65 to 1.1 for eight in ten. About a quarter of those were measured as diffusivities, which we multiplied by our own heat capacities. For 19 oxide and nitride films the median was 0.8 too, but that range was 0.5 to 1.6, and it predicted the changes between one laboratory's films no better than assuming none. In–Zn and In–Ga–Zn oxides read 0.45 to 0.75, and no oxide of Hf or Zr could be checked. Other temperatures are nearly unchecked, and the cold values can be much lower still, as Si₃N₄'s was at 100 K.", "cautions": ["Some of these results are doubtful; see the notes after them."], "at_300_k_w_per_m_k": 1.38, "along_x_y_and_z_at_300_k_w_per_m_k": [1.41, 1.41, 1.31], "by_temperature_w_per_m_k": {"100 K": 0.507, "150 K": 0.823, "200 K": 1.06, "250 K": 1.24, "300 K": 1.38, "400 K": 1.55, "500 K": 1.66, "600 K": 1.73}, "notes_on_the_results": {"cautions": ["In this cell, halving or doubling the Gaussian changes the value at 100 K by 16%."]}}, "dielectric_response": {"method": "Perturbation theory in r²SCAN+rVV10 by our DFT code, on a shifted 2×2×2 mesh, with the ions' part from the harmonic modes at Γ. One soft mode can dominate that part in a cell.", "known_error": "These weren't themselves checked against measurements. In 356 oxide cells both constants were a median 2% above those of a method in VASP, whose static constant erred by about 25% against measured oxides. That one was 1.6 to 1.8 times too high for five of nine films with much La or Zr, and only 0.4 to 0.6 of the four highest measured constants, those of Nb₂O₅, SrTa₂O₆, LaLuO₃ and a bismuth borate.", "electronic_dielectric_constant": 3.78, "static_dielectric_constant": 8.82, "mean_born_charges_e": {"Mg": 2.12, "N": -2.41, "O": -2.04, "Si": 3.23}}, "run_times": ["r²SCAN+rVV10 relaxation, perturbation theory with a field and Allen–Feldman sums in our DFT code (103 atoms): 388 s on 16 vCPUs (AMD EPYC)."]}